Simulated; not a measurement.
{"formula": "FeAsS", "space_group": "P2_1/c", "property": "point defect", "of": {"defect": "Br on S's site"}, "method": {"name": "HSE06 supercell at one k-point, with the atoms held where r²SCAN left them after a search in PBEsol, and corrected for its size", "program": "VASP 6.6.1, with our DFT code for the band gap and the permittivities, and pydefect 0.10.1 for the correction"}, "notes": ["Charges from +1 to −1 were calculated, in a supercell of 72 atoms whose images lie 10.7 Å apart. There, at one mean-value k-point, away from Γ, VASP relaxed ten defect structures with PBEsol, and then, with r²SCAN, the best at each charge that the defect held. A relaxation stops, often at its first step in the second functional, once it is predicted to gain under 4 meV more in the first or 8 meV in the second, and that gain is counted. One that runs out of steps may have up to 50 meV left. The size correction (after Kumagai and Oba) uses a static permittivity of 29 to 33 by axis.", "HSE06 may make the gap of a non-magnetic compound of Fe far too wide, as it does pyrite's by over 1 eV, so levels may lie nearer one edge or both than is given."], "caution": "Some of these results are doubtful; see the notes after them.", "values": {"host_band_gap_eV": 1.28, "stable_charges": null, "transition_levels": null}, "structure": {"cell": {"a": 5.697, "b": 5.643, "c": 5.714, "beta": 111.72}, "sites": [["Fe", "4e", 0.2126, 0.0087, 0.2038], ["As", "4e", 0.3527, 0.6304, 0.1288], ["S", "4e", 0.1523, 0.1304, 0.8225]], "relaxed_in": "r²SCAN", "starting_structure": "a measured one from the Crystallography Open Database"}, "ground_state": {"method": "r²SCAN", "program": "our DFT code", "energy_above_hull_meV_per_atom": 5, "magnetic_order": "none"}, "notes_on_the_results": {"notes": ["VASP then ran HSE06 on three of the defect's structures and on the perfect cell, with the atoms held. Those are the states that were stable in r²SCAN or might become so, and the hybrid hasn't tested any other charge. The valence-band top is the perfect cell's highest level, moved by r²SCAN's step from its k-point to the true top, and the gap of 1.3 eV is HSE06's by our DFT code.", "The defect seems to be neutral at every Fermi level, with no level found in the gap. No positive state was found to be stable in the gap. No negative state was found to be stable in the gap.", "Counting from the valence-band top, the study from r²SCAN's energies, in the same gap, has (+1/0) at 0.72 eV; (0/−1) at 1.25 eV.", "At a charge of 0, with one unpaired electron, it has 3 Fe at 2.32 Å and 1 As at 2.55 Å, where S had 3 Fe at 2.17 to 2.21 Å and 1 As at 2.37 Å.", "At a charge of 0, HSE06 leaves a force of 1.3 eV/Å, net of any in the perfect cell, on an atom, so that state might gain up to some tenths of an eV by relaxing.", "At a charge of 0 the host's own atoms have taken moments in the hybrid, which the runs without spin lack. That can make it far too stable, so these levels and energies can't be trusted.", "In our runs such a defect very seldom keeps an odd electron at every Fermi level, so another stable charge and its level may well have been missed. Only the nearest neighbours are listed, so longer bonds may be left out.", "The remaining notes are on the crystal's structure and ground state.", "At its size, the gap in r²SCAN is typically 20 to 40% too narrow, by our tests, and can be under half the real one."], "on_the_method": {"known_error": "Twenty donors' levels were 0.13 eV from measured ones on average, but the eight deeper than 0.1 eV were 0.3 off and the worst 1.2."}}, "run_times": {"this_property": ["Our DFT code, r²SCAN single point (12 atoms, 48 k-points): 8 s on 4 vCPUs (AMD EPYC).", "Our DFT code, HSE06 single point with band energies (12 atoms, 96 k-points, bands at 7 k-points): 3.3 min on 16 vCPUs (AMD EPYC).", "Our DFT code, HSE06 single point (12 atoms, 96 k-points): 1.8 min on 16 vCPUs (AMD EPYC).", "Our DFT code, r²SCAN single point with band energies (12 atoms, 5×5×5 k-mesh, bands at 4 k-points): 16 s on 4 vCPUs (AMD EPYC).", "Our DFT code, r²SCAN DFPT Γ-point phonons, permittivity and Born charges with their ground state (12 atoms, 150 k-points, further k-points of its own for the field's response): 57 s on 16 vCPUs (AMD EPYC).", "pydefect, finite-size charge corrections, 12 runs: 2 to 3 s each on 4 vCPUs (AMD EPYC), summing to 29 s.", "Its runs, timed or not, include those on the perfect crystal, and the semilocal search for the defect's structures."]}}